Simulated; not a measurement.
{"formula": "Ba3Sr2Au4", "space_group": "C2/m", "property": "Bader charges", "method": {"name": "r²SCAN, with Bader's analysis of the density", "program": "our DFT code", "known_error": "In our tests on over 100 crystals, our DFT code's and VASP's mean charges of an element differed by 0.01 e in the median, and by about 0.3 e at most, in perchlorates, where our DFT code's match a calculation with all the electrons."}, "notes": ["Sites are numbered by element in the order of the structure's list, and are given only where an element's atoms differ by 0.05 e or more.", "A Bader charge is not an oxidation state: in a salt it's usually smaller, and in an alloy it also counts how the atoms share the space.", "Our own script averages the atoms' charges, and gives any maximum of the density on a bond between two like atoms of a non-metal or metalloid to those atoms.", "Electrons between the atoms, as in an electride, count as an atom's unless the density has a maximum there.", "The values leave out spin–orbit coupling."], "values": {"mean_charges_e": {"Ba": 1.22, "Sr": 1.12, "Au": -1.48}, "charges_of_unlike_sites_e": {"Ba1": 1.26, "Ba2": 1.21, "Au1": -1.59, "Au2": -1.37}, "mean_basin_volumes_Å3": {"Ba": 31.9, "Sr": 33.5, "Au": 47.3}}, "structure": {"cell": {"a": 15.47, "b": 4.664, "c": 11.393, "beta": 121.04}, "sites": [["Ba", "2a", 0, 0, 0], ["Ba", "4i", 0.1959, 0, 0.7954], ["Sr", "4i", 0.3879, 0, 0.6074], ["Au", "4i", 0.206, 0, 0.307], ["Au", "4i", 0.4045, 0, 0.1074]], "relaxed_in": "r²SCAN", "starting_structure": "a calculated one from the Alexandria database"}, "ground_state": {"method": "r²SCAN", "program": "our DFT code", "energy_above_hull_meV_per_atom": 48, "magnetic_order": "none"}, "run_times": {"this_property": ["Our DFT code, r²SCAN single point with Bader charges (9 atoms, 288 k-points): 18 s on 16 vCPUs (AMD EPYC)."]}}